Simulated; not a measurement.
{"material": "amorphous As₂₅Sn₇Se₆₈", "nominal_atomic_percent": {"As": 25.0, "Se": 68.0, "Sn": 7.0}, "how_its_cells_were_made": "A learned potential (a NEP) cooled 6 melts of about 100 atoms (starting temperature 1200 K) at 0.7 K/ps, under 0.3 GPa, and another, PET-MAD, annealed them. VASP, in r²SCAN+rVV10 without spin, then relaxed each glass's atoms and volume at 0 K. The melts were cooled under a load, which was chosen to bring six trial glasses near their measured densities. So fast a quench leaves more disorder than a real glass has, and the composition may really crystallise or unmix.", "cell": "Number 3 of 6. One cell's values scatter about the glass's.", "atoms_in_the_cell": {"As": 24, "Se": 66, "Sn": 7}, "structure": {"method": "A learned potential's quench, last relaxed in r²SCAN+rVV10 by our DFT code.", "cubic_cell_side_angstrom": 14.147, "positions_angstrom": {"As": [[11.73, 3.04, 0.52], [4.8, 1.08, 6.68], [5.3, 1.45, 12.45], [12.55, 6.03, 13.82], [10.19, 3.07, 11.74], [9.03, 9.62, 7.72], [11.69, 13.21, 9.45], [4.41, 5.01, 8.07], [0.52, 8.07, 5.06], [8.04, 4.16, 9.38], [8.96, 0.86, 0.18], [7.29, 0.41, 3.48], [0.89, 12.5, 14.14], [12.65, 13.81, 4.32], [1.74, 1.4, 4.07], [6.88, 12.6, 6.37], [3.62, 3.34, 1.53], [12.4, 9.15, 7.23], [0.26, 8.61, 10.69], [11.99, 3.49, 6.81], [9.99, 7.74, 4.84], [9.17, 4.17, 4.89], [4.38, 11.84, 12.88], [7.12, 9.61, 13.19]], "Se": [[3.85, 2.37, 10.71], [8.33, 12.67, 0.35], [3.65, 1.12, 2.51], [2.08, 7.51, 3.24], [9.47, 9.41, 3.05], [12.92, 3.94, 12.65], [13.67, 10.32, 8.98], [1.47, 10.89, 1.7], [11.33, 7.38, 12.24], [2.51, 8.63, 9.88], [13.8, 6.34, 9.96], [5.52, 3.16, 14.11], [7.93, 8.25, 6.12], [13.88, 11.97, 5.39], [3.72, 8.24, 13.64], [0.05, 0.46, 2.63], [2.6, 10.57, 6.01], [5.67, 6.82, 9.0], [5.04, 11.2, 9.02], [4.81, 13.25, 5.3], [11.38, 0.78, 13.9], [13.54, 6.05, 5.83], [11.21, 2.83, 4.67], [1.68, 13.37, 8.53], [12.99, 11.67, 13.08], [4.39, 5.95, 13.58], [1.23, 3.67, 3.53], [3.48, 0.03, 13.39], [1.67, 5.17, 10.23], [10.05, 11.14, 11.9], [11.51, 12.46, 2.65], [9.68, 13.21, 10.86], [12.87, 8.38, 3.49], [9.65, 4.03, 13.94], [8.35, 12.66, 4.46], [10.46, 2.16, 8.24], [13.75, 1.61, 6.47], [7.66, 7.42, 14.0], [7.09, 0.71, 7.27], [3.3, 6.36, 6.43], [6.48, 5.45, 10.73], [6.16, 6.46, 3.63], [12.87, 9.72, 0.31], [12.69, 1.19, 10.08], [5.45, 10.05, 2.34], [2.09, 11.23, 12.41], [1.31, 2.76, 7.62], [4.99, 2.94, 5.05], [8.35, 9.65, 11.14], [1.74, 2.93, 0.06], [7.93, 2.36, 11.0], [14.13, 0.55, 11.86], [4.74, 9.5, 6.19], [10.64, 14.08, 7.45], [9.36, 1.22, 2.53], [4.95, 12.82, 10.67], [0.6, 7.05, 13.63], [6.42, 13.59, 1.38], [10.77, 8.17, 8.7], [9.94, 5.39, 6.74], [5.05, 9.14, 11.93], [9.6, 5.97, 3.26], [10.76, 8.71, 14.12], [10.21, 4.9, 10.17], [6.21, 4.11, 6.69], [10.81, 10.81, 6.48]], "Sn": [[2.39, 0.16, 10.84], [7.33, 8.27, 2.26], [4.42, 8.29, 3.93], [2.37, 10.87, 8.56], [2.05, 5.09, 12.83], [13.42, 10.84, 3.07], [1.52, 4.62, 5.89]]}}, "density": {"method": "The volume that VASP's r²SCAN+rVV10 gave after the learned potential's quench.", "known_error": "It was about 4% under the measured density in 32 chalcogenide glasses and films.", "g_per_cm3": 4.6}, "thermal_conductivity": {"method": "Calculated by the harmonic theory of Allen and Feldman, in r²SCAN+rVV10 without spin, by our plane-wave PAW DFT code. That relaxed the cell's atoms again at its volume, to 0.003 eV/Å, and found its force constants by perturbation theory, at 300 eV and Γ. They were interpolated to 4×4×4 wavevectors, with the long-ranged forces of the Born charges. A mode's diffusivity sums its couplings to the others by the heat flux, and we gave that sum's delta function a Gaussian's standard deviation of 0.38 meV, which is four spacings of the lower half of the modes. The modes have Bose–Einstein statistics, and the structure is frozen at every temperature. Anharmonicity, the long free paths of sound waves, any electrons' heat and a film's interfaces are left out.", "known_error": "It usually reads low, and it failed its check on changes. For about 35 chalcogenide glasses and films at room temperature, it gave a median of about 0.75 of the measured value, and 0.6 to 1.15 for eight in ten. Most bulk selenides read about 0.7, as did Ge₂Sb₂Te₅, the best-measured film, while one laboratory's films and two Te-rich glasses mostly read high. It followed the changes among bulk Ge–Ga–Se glasses, but among like tellurides it did worse than assuming none. Other temperatures are unchecked, and many such glasses soften or crystallise below 600 K.", "cautions": ["Some of these results are doubtful; see the notes after them."], "at_300_k_w_per_m_k": 0.153, "along_x_y_and_z_at_300_k_w_per_m_k": [0.149, 0.164, 0.145], "by_temperature_w_per_m_k": {"100 K": 0.137, "150 K": 0.146, "200 K": 0.15, "250 K": 0.152, "300 K": 0.153, "400 K": 0.154, "500 K": 0.154, "600 K": 0.155}, "notes_on_the_results": {"cautions": ["In this cell, some interpolated modes away from Γ are imaginary, and are left out."]}}, "dielectric_response": {"method": "Perturbation theory in r²SCAN+rVV10 by our DFT code, on one shifted k-point, with the ions' part from the harmonic modes at Γ. One soft mode can dominate that part in a cell.", "known_error": "These weren't checked against measurements, and defect levels in a quenched cell's gap can inflate them. In 99 chalcogenide cells the electronic constant was a median 6% above that of a method in VASP, and the static one 9%.", "electronic_dielectric_constant": 8.78, "static_dielectric_constant": 15.5, "mean_born_charges_e": {"As": 1.97, "Se": -1.05, "Sn": 3.19}}, "run_times": ["r²SCAN+rVV10 relaxation, perturbation theory with a field and Allen–Feldman sums in our DFT code (97 atoms): 1,072 s on 16 vCPUs (AMD EPYC)."]}